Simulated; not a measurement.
{"formula": "PtF4", "space_group": "Fdd2", "property": "point defect", "of": {"defect": "Cl on F's site", "site": ["F", "16b", 0.1199, 0.0878, 0.2601]}, "method": {"name": "r²SCAN supercell at one k-point, searched from several starting structures in PBEsol, corrected for its size, and set against HSE06's band edges", "program": "VASP 6.6.1, with our DFT code for the band edges and the permittivity, and pydefect 0.10.1 for the correction", "known_error": "This sort of defect wasn't checked systematically, but donors' levels deeper than 0.1 eV were 0.4 eV from measured ones on average, and anion vacancies' 0.6 eV; formation energies were 0.5 eV off for Schottky and Frenkel pairs, nearly all in halides, and a like calculation of neutral oxygen vacancies was 0.8 eV off."}, "notes": ["The band edges are HSE06's, by our DFT code, 3.4 eV apart. Aligned by the mean electrostatic potential, HSE06's valence-band top lies 1.12 eV below r²SCAN's, and its conduction-band bottom 0.56 eV above r²SCAN's, whose gap is 1.75 eV with the supercell's settings. These values leave out spin–orbit coupling, which narrows the ground state's gap by 0.13 eV. Unless it is said below, a deep level stays put while those edges move, so its depth changes by that edge's shift.", "An electron that might trap itself beside it wasn't sought. Only the nearest neighbours are listed, so longer bonds may be left out.", "The remaining notes are on the crystal's structure and ground state.", "In our tests on compounds of Rh, Ir, Pd, Pt or Au with oxygen or a halogen, the gap in r²SCAN was typically 30 to 50% narrower than HSE06's, which may itself be too wide.", "With spin–orbit coupling a gap in r²SCAN is usually too narrow, so it needn't be nearer the real one than the gap without."], "caution": "Some of these results are doubtful; see the notes after them.", "values": {"stable_charges": null, "transition_levels": null, "formation_energy_with_fermi_level_at_valence_band_top_eV": null, "formation_energy_with_fermi_level_in_mid_gap_eV": null}, "structure": {"cell": {"a": 9.289, "b": 9.564, "c": 5.739}, "sites": [["Pt", "8a", 0, 0, 0], ["F", "16b", 0.1181, 0.0858, 0.7768], ["F", "16b", 0.1199, 0.0878, 0.2601]], "relaxed_in": "r²SCAN", "starting_structure": "a measured one from the Crystallography Open Database"}, "ground_state": {"method": "r²SCAN", "program": "our DFT code", "energy_above_hull_meV_per_atom": 0, "magnetic_order": "none"}, "notes_on_the_results": {"notes": ["Charges from +2 to −2 were calculated, in a supercell of 60 atoms whose images lie 9.6 Å apart. There, at one mean-value k-point, away from Γ, VASP relaxed 16 defect structures with PBEsol, and then, with r²SCAN, the best at each charge that the defect held. A relaxation stops, often at its first step in the second functional, once it is predicted to gain under 4 meV more in the first or 8 meV in the second, and that gain is counted. One that runs out of steps may have up to 50 meV left. The size correction (after Kumagai and Oba) uses a static permittivity of 3.4 to 5.0 by axis. Of two sites it is on the one that is lowest at a charge of 0, by 0.52 eV in PBEsol. Its other charges were started only there, and on another site its levels may differ.", "The defect's levels aren't settled, since the search for a trapped hole found only one that has at most a quarter of its orbital on any one atom, and whose depth this method can't give.", "What follows is what came out all the same, and none of it is settled. The states that are counted give no level in the gap.", "At a charge of 0, it has 2 Pt at 2.21 to 2.27 Å and 1 F at 2.66 Å, where F had 2 Pt at 1.97 to 2.04 Å, and lies 0.3 Å off the site.", "Formation energy, not settled: 0.69 eV with the Fermi level in mid-gap (0.69 eV at the valence-band top and 0.69 eV at the conduction-band bottom), under the conditions of growth that favour the defect most, with chemical potentials, counted from the elements at 0 K, of −1.20 eV for Cl and −1.80 eV for F, in equilibrium with Cl₂ gas at 1000 K and 1 bar and elemental Pt.", "These further numbers aren't settled. At a charge of +1 the search for a trapped hole found one that is bound by 0.27 eV, but only 22% of it lies on its leading atom. The distortion that traps the hole costs 0.18 eV, so that its light would peak at 2.98 eV."]}, "run_times": {"this_property": ["Our DFT code, r²SCAN single point (10 atoms, 72 k-points): 7 s on 4 vCPUs (AMD EPYC).", "Our DFT code, HSE06 single point with band energies (10 atoms, 105 k-points, bands at 3 k-points): 53 s on 16 vCPUs (AMD EPYC).", "Our DFT code, r²SCAN single point with band energies (10 atoms, 189 k-points, bands at 4 k-points): 26 s on 4 vCPUs (Intel Xeon).", "Our DFT code, r²SCAN DFPT Γ-point phonons, permittivity and Born charges with their ground state (10 atoms, 5×5×5 k-mesh, further k-points of its own for the field's response): 24 s on 16 vCPUs (AMD EPYC).", "pydefect, finite-size charge corrections, 18 runs: 2 to 5 s each on 4 vCPUs (AMD EPYC), summing to 60 s.", "Its runs, timed or not, include those on the perfect crystal, and any on an element, but not those behind its hull of competing phases."]}}